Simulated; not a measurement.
{"material": "amorphous SiO₂/largely crystalline HfO₂ with an oxide layer of 50% Ga and 50% Li", "family": "dipole layers between amorphous silica and largely crystalline hafnia", "design": {"dopant": "Li", "codopant": "Ga", "share": 50}, "added_cations_1e14_per_cm2": {"Ga": 3.63, "Li": 3.63}, "method": "Learned potentials made this structure. NEP89 quenched the two films, and PET-MAD relaxed them, and then, with every mass set to 25 u, melted the middle of the stack at 5000 K, held it at 3200 K for 4.5 ps, cooled it to 1400 K in 9 ps and then to 100 K, and relaxed it. r²SCAN at 500 eV (PAW, Γ point, dipole correction) then relaxed it for up to 12 steps, towards 0.12 eV/Å. Atoms tagged 0 stayed where the potentials put them, and those tagged 2 moved as one body. The undoped stacks' and crystalline oxides' values were calculated beforehand in the DFT code, with the same PAW files. A threshold shift is the vacuum step of a blank, which is the same stack with a layer of HfO₂, less this stack's.", "check_against_measurements": "This method missed its check: for six elements, differences between mean shifts were 0.32 V off, where 0.25 was allowed and predicting no change gives 0.44. That supports a large change's direction, and not its size. The other quantities are unchecked. No measured shift was compared for Ga. No measured shift was compared for Li.", "limits": "There is no silicon channel, gate metal or fixed charge, and the layer was put at the interface by hand. The potentials have no explicit long-range electrostatics. PET-MAD's energies favour large dipoles more than r²SCAN's do, so it probably exaggerates differences between layers. The slab's free faces can set its gap. The melt's height is fixed by an assumed volume for each oxide, which the added thickness mostly repeats.", "note": "This is one small glass. Its step scatters from glass to glass by 0.6 to 1.2 V, depending on the layer, so only the mean of many is a prediction. A state's shares are as the DFT code divides it among the atoms, and another division would give other shares.", "zero_of_the_shifts": "The blank only adds HfO₂ to HfO₂, which should shift nothing, yet its vacuum step lies 0.26 ± 0.05 V from that of the stack with no layer, for an unknown cause. So the zero of these shifts is unsure by about that much, and those from the blank were mostly more negative than the measured ones.", "threshold_shift_of_all_cells_V": {"mean": -0.603, "standard_error": 0.082, "cells": 127, "mean_from_the_stack_with_no_layer": -0.336}, "r2SCAN": {"vacuum_step_hafnia_less_silica_eV": -1.395, "slab_gap_eV": 4.017, "highest_filled_state_shares": {"O": 0.93, "Si": 0.05, "Hf": 0.0, "Li": 0.01, "Ga": 0.0}, "lowest_empty_state_shares": {"O": 0.44, "Si": 0.0, "Hf": 0.51, "Li": 0.0, "Ga": 0.04}, "threshold_shift_V": 0.397, "largest_force_left_eV_per_angstrom": 0.082, "dopants": {"Ga": {"effective_coordination_number": 4.51, "oxygen_bond_angstrom": 1.897, "share_of_its_oxygens_on_Si": 0.22, "share_of_its_oxygens_on_Hf": 0.78}, "Li": {"effective_coordination_number": 3.11, "oxygen_bond_angstrom": 1.982, "share_of_its_oxygens_on_Si": 0.6, "share_of_its_oxygens_on_Hf": 0.4}}, "Si_O_Si_bridges": 44, "oxygens_on_one_Si": 8, "O_O_bonds": 0}, "structure_from_the_learned_potentials": {"cell_angstrom": [10.5, 10.5, 28.0], "elements": "O O Si Si Si Si O Si O O O Si O O O O O O O O Si Si Si Si O O O O O O O Si O O O O O O Si O Si O O O Si Si Si Si O O Si Si Si O O O Si O O O O O O Si Si Si O O O O O O Hf O O O Hf O Hf O O Hf Hf O Hf O O O O Hf O Hf Hf O O O O O O O O O O O O O O O O Hf O O Hf Hf O Hf O O O O Hf Hf Hf O Hf Hf Hf Hf O O O O O O Hf O O O O Hf Hf O O Hf O O O O Li Li Ga O O O Ga Li O Ga Li Ga", "tags": "0100001111100111010100100100001000100110110110111110111110110001001100001121112222212221222111221122212121111112122221121212122112112221121121211111111111111111", "positions_angstrom": [[1.488, 1.186, 6.979], [3.651, 1.291, 10.191], [5.208, 3.607, 6.323], [2.001, 6.512, 8.544], [0.108, 1.765, 7.673], [2.524, 10.424, 6.753], [9.394, 3.39, 11.271], [7.961, 0.742, 12.096], [1.375, 2.232, 11.487], [3.183, 0.508, 12.621], [7.014, 2.052, 12.1], [10.142, 4.735, 7.973], [2.964, 9.984, 8.272], [8.41, 8.124, 12.718], [4.555, 9.304, 10.023], [7.884, 0.129, 13.561], [0.076, 7.246, 5.179], [9.155, 8.356, 10.278], [6.92, 10.474, 6.191], [5.131, 9.274, 12.478], [5.449, 0.636, 6.525], [6.545, 5.991, 6.464], [3.009, 5.258, 13.819], [3.738, 6.014, 6.188], [5.057, 3.62, 7.939], [6.886, 4.099, 9.987], [7.717, 6.801, 5.709], [5.443, 2.107, 5.846], [2.614, 6.814, 5.355], [1.752, 9.341, 5.821], [2.205, 6.944, 10.115], [5.653, 4.68, 9.003], [9.348, 0.839, 7.164], [1.266, 7.563, 7.548], [6.65, 7.984, 10.358], [9.539, 5.99, 7.153], [3.376, 6.123, 7.773], [3.902, 6.358, 14.559], [8.391, 4.452, 10.488], [9.103, 8.836, 6.294], [5.264, 8.338, 11.118], [0.01, 1.834, 9.292], [10.342, 3.314, 7.193], [9.55, 0.894, 11.633], [4.992, 5.254, 11.769], [9.23, 7.217, 6.108], [2.358, 0.914, 11.208], [3.581, 9.476, 13.07], [4.601, 4.942, 10.193], [9.07, 4.484, 9.063], [10.353, 2.109, 10.887], [4.172, 0.146, 9.15], [1.824, 7.172, 11.698], [6.354, 4.776, 12.495], [0.269, 7.507, 11.832], [4.788, 6.888, 11.7], [9.175, 7.352, 11.598], [7.96, 9.428, 8.388], [1.501, 10.24, 10.67], [7.386, 10.377, 10.823], [6.523, 4.466, 5.897], [3.907, 4.44, 5.76], [3.986, 0.092, 6.006], [7.756, 9.09, 9.925], [1.427, 7.761, 5.931], [8.323, 10.082, 6.962], [3.902, 4.462, 12.714], [1.9, 5.912, 12.762], [5.176, 6.732, 5.998], [1.083, 5.178, 8.584], [6.45, 5.825, 8.115], [5.37, 0.556, 8.145], [7.35, 1.85, 18.654], [5.459, 1.956, 14.339], [7.524, 4.335, 20.998], [9.099, 8.796, 15.581], [5.689, 0.842, 15.913], [7.493, 8.542, 18.079], [7.524, 8.116, 22.377], [0.529, 6.869, 20.796], [4.024, 4.341, 21.008], [5.775, 5.452, 21.282], [4.022, 8.119, 22.383], [10.128, 8.504, 18.312], [5.774, 0.208, 21.29], [0.524, 4.34, 21.008], [9.274, 1.57, 22.77], [5.395, 2.5, 17.464], [2.273, 1.575, 22.777], [4.024, 2.871, 22.401], [5.774, 1.572, 22.768], [0.538, 6.855, 18.729], [7.58, 6.648, 18.405], [7.478, 3.774, 18.202], [2.274, 9.267, 22.814], [2.274, 4.02, 22.821], [3.912, 4.999, 17.337], [2.307, 0.318, 19.132], [9.27, 4.015, 22.819], [0.527, 9.594, 20.998], [4.016, 1.622, 20.814], [5.805, 0.627, 19.215], [2.272, 6.825, 22.761], [2.262, 8.053, 18.697], [7.522, 1.617, 20.812], [2.17, 4.358, 14.897], [9.311, 5.758, 19.209], [5.728, 5.78, 19.129], [6.23, 9.52, 15.391], [4.988, 7.809, 15.364], [7.528, 0.848, 16.906], [4.012, 6.87, 20.797], [8.938, 9.733, 17.343], [0.526, 8.117, 22.382], [5.776, 9.263, 22.809], [2.274, 0.213, 21.295], [7.524, 9.59, 20.991], [1.349, 8.336, 15.879], [8.675, 5.854, 11.264], [4.022, 9.594, 20.998], [2.264, 9.399, 17.176], [0.524, 2.87, 22.402], [3.985, 1.427, 18.643], [9.275, 6.82, 22.749], [0.678, 1.627, 18.538], [9.274, 5.451, 21.281], [2.274, 5.457, 21.286], [3.829, 6.628, 18.628], [3.919, 0.309, 16.933], [5.777, 4.017, 22.82], [9.746, 6.124, 14.407], [8.862, 6.298, 16.811], [5.772, 6.823, 22.748], [0.526, 1.622, 20.815], [7.524, 2.868, 22.398], [6.729, 7.269, 14.443], [9.199, 0.839, 18.972], [9.273, 9.26, 22.807], [6.402, 5.93, 16.685], [7.867, 5.772, 15.107], [9.276, 0.207, 21.291], [2.183, 5.506, 19.168], [7.522, 6.864, 20.794], [1.978, 4.31, 16.959], [3.7, 9.26, 14.647], [2.65, 8.386, 12.348], [7.631, 3.868, 14.816], [2.538, 2.733, 18.22], [10.471, 9.588, 11.111], [5.117, 1.219, 12.479], [5.74, 4.394, 17.537], [0.912, 5.975, 16.934], [4.232, 7.978, 17.191], [0.606, 0.229, 17.14], [7.761, 8.932, 14.241], [0.357, 4.963, 13.564], [0.232, 3.265, 17.5], [6.608, 3.197, 13.49], [9.277, 4.432, 17.698], [10.378, 7.259, 15.703]]}, "structure_after_r2SCAN": {"cell_angstrom": [10.5, 10.5, 28.0], "elements": "O O Si Si Si Si O Si O O O Si O O O O O O O O Si Si Si Si O O O O O O O Si O O O O O O Si O Si O O O Si Si Si Si O O Si Si Si O O O Si O O O O O O Si Si Si O O O O O O Hf O O O Hf O Hf O O Hf Hf O Hf O O O O Hf O Hf Hf O O O O O O O O O O O O O O O O Hf O O Hf Hf O Hf O O O O Hf Hf Hf O Hf Hf Hf Hf O O O O O O Hf O O O O Hf Hf O O Hf O O O O Li Li Ga O O O Ga Li O Ga Li Ga", "tags": "0100001111100111010100100100001000100110110110111110111110110001001100001121112222212221222111221122212121111112122221121212122112112221121121211111111111111111", "positions_angstrom": [[1.488, 1.186, 6.979], [3.647, 1.283, 10.205], [5.208, 3.607, 6.323], [2.001, 6.512, 8.544], [0.108, 1.765, 7.673], [2.524, 10.424, 6.753], [9.417, 3.441, 11.279], [7.913, 0.803, 12.009], [1.365, 2.261, 11.472], [3.097, 0.512, 12.608], [6.968, 2.111, 11.927], [10.142, 4.735, 7.973], [2.964, 9.984, 8.272], [8.516, 8.346, 12.582], [4.544, 9.318, 10.028], [7.757, 0.253, 13.495], [0.076, 7.246, 5.179], [9.136, 8.278, 10.17], [6.92, 10.474, 6.191], [5.044, 9.278, 12.497], [5.449, 0.636, 6.525], [6.545, 5.991, 6.464], [2.953, 5.269, 13.721], [3.738, 6.014, 6.188], [5.057, 3.62, 7.939], [6.885, 4.11, 9.992], [7.717, 6.801, 5.709], [5.443, 2.107, 5.846], [2.614, 6.814, 5.355], [1.752, 9.341, 5.821], [2.241, 6.973, 10.081], [5.653, 4.68, 9.003], [9.348, 0.839, 7.164], [1.266, 7.563, 7.548], [6.618, 7.992, 10.386], [9.539, 5.99, 7.153], [3.376, 6.123, 7.773], [3.825, 6.414, 14.411], [8.386, 4.477, 10.49], [9.103, 8.836, 6.294], [5.224, 8.351, 11.128], [-0.003, 1.864, 9.287], [10.342, 3.314, 7.193], [9.516, 0.94, 11.616], [4.967, 5.282, 11.755], [9.23, 7.217, 6.108], [2.314, 0.925, 11.184], [3.484, 9.488, 13.066], [4.598, 4.946, 10.185], [9.074, 4.526, 9.076], [10.344, 2.136, 10.876], [4.172, 0.146, 9.15], [1.81, 7.179, 11.638], [6.33, 4.856, 12.53], [0.261, 7.501, 11.741], [4.729, 6.902, 11.679], [9.172, 7.366, 11.548], [7.96, 9.428, 8.388], [1.434, 10.277, 10.632], [7.386, 10.374, 10.772], [6.523, 4.466, 5.897], [3.907, 4.44, 5.76], [3.986, 0.092, 6.006], [7.746, 9.059, 9.909], [1.427, 7.761, 5.931], [8.323, 10.082, 6.962], [3.886, 4.448, 12.668], [1.865, 5.881, 12.634], [5.176, 6.732, 5.998], [1.083, 5.178, 8.584], [6.45, 5.825, 8.115], [5.37, 0.556, 8.145], [7.269, 2.017, 18.374], [5.322, 1.968, 14.11], [7.441, 4.489, 20.713], [9.016, 8.841, 15.388], [5.617, 0.891, 15.699], [7.273, 8.611, 17.729], [7.442, 8.27, 22.092], [0.446, 7.024, 20.511], [3.941, 4.495, 20.723], [5.692, 5.606, 20.996], [3.939, 8.273, 22.098], [9.83, 8.589, 18.219], [5.692, 0.362, 21.005], [0.441, 4.494, 20.722], [9.191, 1.724, 22.485], [5.314, 2.629, 17.209], [2.19, 1.729, 22.492], [3.941, 3.025, 22.116], [5.691, 1.726, 22.482], [0.427, 7.029, 18.458], [7.492, 6.739, 18.128], [7.359, 3.954, 17.905], [2.191, 9.422, 22.529], [2.191, 4.174, 22.536], [3.798, 5.122, 17.108], [2.241, 0.442, 18.896], [9.188, 4.17, 22.534], [0.444, 9.748, 20.712], [3.934, 1.776, 20.529], [5.735, 0.785, 18.934], [2.19, 6.979, 22.476], [2.124, 8.174, 18.259], [7.44, 1.772, 20.527], [2.082, 4.392, 14.773], [9.223, 5.864, 18.918], [5.648, 5.916, 18.836], [6.123, 9.546, 15.199], [5.04, 7.747, 15.231], [7.44, 0.948, 16.672], [3.929, 7.024, 20.512], [8.767, 9.799, 17.121], [0.443, 8.272, 22.097], [5.693, 9.417, 22.524], [2.191, 0.367, 21.01], [7.441, 9.744, 20.706], [1.195, 8.302, 15.529], [8.606, 5.875, 11.298], [3.939, 9.749, 20.713], [2.263, 9.424, 16.646], [0.441, 3.024, 22.117], [3.884, 1.536, 18.374], [9.192, 6.974, 22.464], [0.604, 1.642, 18.238], [9.191, 5.605, 20.996], [2.191, 5.612, 21.001], [3.73, 6.766, 18.367], [3.856, 0.444, 16.668], [5.694, 4.171, 22.535], [9.609, 6.1, 14.098], [8.652, 6.345, 16.47], [5.689, 6.977, 22.463], [0.443, 1.776, 20.53], [7.441, 3.022, 22.113], [6.698, 7.336, 14.108], [9.114, 0.933, 18.693], [9.19, 9.415, 22.522], [6.19, 6.06, 16.302], [7.73, 5.747, 14.762], [9.193, 0.361, 21.006], [2.062, 5.643, 18.876], [7.439, 7.018, 20.509], [1.831, 4.42, 16.823], [3.541, 9.271, 14.65], [2.586, 8.4, 12.316], [7.53, 3.805, 14.732], [2.432, 2.838, 17.994], [10.42, 9.586, 11.155], [5.014, 1.225, 12.304], [5.615, 4.515, 17.238], [0.667, 6.034, 16.696], [4.215, 8.108, 16.997], [0.6, 0.224, 16.858], [7.675, 9.012, 14.073], [0.3, 4.896, 13.373], [0.119, 3.303, 17.238], [6.536, 3.168, 13.371], [9.203, 4.551, 17.382], [10.207, 7.26, 15.412]]}, "run_times": ["melt and quench of 2 cells with the learned potential PET-MAD, 64 runs (160 atoms): 3,092 to 6,317 s each on 4 vCPUs (AMD EPYC, Intel Xeon).", "r²SCAN relaxation, 128 runs (160 atoms): 94 to 675 s each on 16 vCPUs (AMD EPYC, Intel Xeon).", "HSE06 single point, 4 runs (160 atoms): 408 to 799 s each on 16 vCPUs (AMD EPYC, Intel Xeon)."]}